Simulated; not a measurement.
{"formula": "La6RuBr10", "space_group": "P-1", "property": "band gap", "method": {"name": "HSE06, without phonons or spin–orbit coupling, but for the values that name the coupling", "program": "dft", "known_error": "In our tests on 13 compounds of Ru, Rh or Os without moments, to which it gave under 2.3 eV, HSE06's gap was always wider than the measured one, by 0.35 eV on average."}, "notes": ["Coordinates of k are in the reciprocal axes of the conventional cell."], "caution": "The crystal's structure or ground state is in some doubt; see the notes after the results.", "structure": {"cell": {"a": 7.866, "b": 9.136, "c": 9.917, "alpha": 118.95, "beta": 106.77, "gamma": 98.75}, "sites": [["La", "2i", 0.0009, 0.8427, 0.6513], ["La", "2i", 0.1166, 0.7672, 0.0383], ["La", "2i", 0.3989, 0.2534, 0.1766], ["Ru", "1a", 0, 0, 0], ["Br", "2i", 0.1306, 0.8767, 0.3849], ["Br", "2i", 0.1556, 0.5747, 0.7032], ["Br", "2i", 0.2694, 0.4648, 0.0431], ["Br", "2i", 0.4312, 0.3146, 0.5129], ["Br", "2i", 0.4473, 0.0483, 0.8307]], "relaxed_in": "r²SCAN+rVV10", "starting_structure": "a guess, made by putting other elements into another crystal's structure, and relaxing or resizing it with learned potentials"}, "values": {"band_gap_eV": 0.74, "gap_type": "indirect", "valence_top_at": "zone-boundary point k = (0.5, 0, −0.5)", "conduction_bottom_at": "Γ", "least_direct_gap_eV": 0.82, "least_direct_gap_at": "Γ", "band_gap_with_spin_orbit_eV": 0.74}, "ground_state": {"method": "r²SCAN+rVV10", "program": "dft", "energy_above_hull_meV_per_atom": 5, "band_gap_eV": 0.35, "magnetic_order": "none"}, "notes_on_the_results": {"notes": ["Spin–orbit coupling doesn't change the gap in r²SCAN on this structure, and so is taken not to change HSE06's.", "The remaining notes are on the crystal's structure and ground state.", "The crystal's relaxation moved far from the starting structure."]}, "run_times": {"this_property": ["HSE06 single point with band energies (17 atoms, 3×3×3 k-mesh, bands at 9 k-points): 40 s on 32 vCPUs (Intel Xeon).", "HSE06 single point (17 atoms, 3×3×3 k-mesh): 30 s on 32 vCPUs (Intel Xeon).", "r²SCAN single point (17 atoms, 3×3×3 k-mesh): 51 s on 4 vCPUs (Intel Xeon).", "r²SCAN single point (17 atoms, 80 k-points): 23 s on 16 vCPUs (Intel Xeon).", "r²SCAN single point with band energies, 3 runs (17 atoms, 48 k-points): from 23 s (bands at 15 k-points) to 50 s (bands at 180 k-points) on 16 vCPUs (Intel Xeon), summing to 1.8 min.", "r²SCAN+SOC single point with band energies (17 atoms, 36 k-points, with a search for the band edges over many further k-points): 50 s on 16 vCPUs (Intel Xeon).", "Together these used 88 vCPU-minutes.", "Of these, the runs added for a study of the band edges with spin–orbit coupling (methods run: r²SCAN, r²SCAN+SOC) used 51 vCPU-minutes.", "A calculation may also rest on runs that weren't added for it."]}}